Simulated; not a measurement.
{"formula": "Ca5AgAl2", "space_group": "I4/mcm", "property": "plasma frequency and Fermi velocity", "method": {"name": "r²SCAN", "program": "The DFT code and BoltzTraP2 26.3.1", "known_error": "In our tests on 28 metals, its plasma frequencies missed the measured ones by 13% in the median and were mostly too high, most of all in the magnets Fe and FeSn, at 1.7 and 2.6 times the measured."}, "notes": ["BoltzTraP2 interpolated the bands from 728 irreducible k-points. The sums over the Fermi surface are at 300 K, without spin–orbit coupling. The plasma frequency is Drude's, unscreened. All electrons are taken to have one mean free path λ, which isn't calculated. Correlations that make electrons heavier are left out."], "structure": {"cell": {"a": 8.156, "c": 14.794}, "sites": [["Ca", "4c", 0, 0, 0], ["Ca", "16l", 0.1712, 0.6712, 0.1438], ["Ag", "4a", 0, 0, 0.25], ["Al", "8h", 0.3846, 0.8846, 0]], "relaxed_in": "r²SCAN", "starting_structure": "a calculated one from the Alexandria database"}, "values": {"plasma_frequency_eV": 2.43, "rms_fermi_velocity_1e5_m_per_s": 3.06, "resistivity_times_mean_free_path_1e-16_ohm_m2": 27.5, "lowest_plasma_frequency_eV": 2.3, "highest_plasma_frequency_eV": 2.67, "resistivity_times_mean_free_path_along_best_axis_1e-16_ohm_m2": 25.1, "resistivity_times_mean_free_path_along_worst_axis_1e-16_ohm_m2": 28.8}, "ground_state": {"method": "r²SCAN", "program": "dft", "energy_above_hull_meV_per_atom": 44, "magnetic_order": "none"}, "notes_on_the_results": {"notes": ["The plasma frequency is 2.30 eV in the ab plane and 2.67 along c, with a root mean square of 2.43. On their own k-mesh, these sums have 0.74 states per eV and atom at the Fermi level.", "The resistivity times λ is 28.8 × 10⁻¹⁶ Ω m² in the ab plane and 25.1 along c, with a harmonic mean of 27.5."]}, "run_times": {"this_property": ["r²SCAN single point with band energies, 9 runs (16 atoms, 5×5×5 k-mesh): from 11 s (bands at 22 k-points) to 46 s (bands at 728 k-points) on 16 vCPUs (AMD EPYC), summing to 3.8 min.", "BoltzTraP2, band interpolation and Boltzmann transport, 5 runs (16 atoms): from 2 s (11 bands, 22 irreducible k-points) to 8 s (10 bands, 728 irreducible k-points) on 4 vCPUs (AMD EPYC), summing to 20 s.", "Together these used 62 vCPU-minutes."]}}